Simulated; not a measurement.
{"formula": "ZnSnO3", "space_group": "R3c", "property": "point defect", "of": {"defect": "Cr on Sn's site"}, "method": {"name": "HSE06 supercell at one k-point, with the atoms held where r²SCAN left them after a search in PBEsol, and corrected for its size", "program": "VASP 6.6.1, with our DFT code for the band gap and the permittivities, and pydefect 0.10.1 for the correction", "known_error": "Twelve levels of V to Ni in five semiconductors, none an oxide or halide, lay 0.2 eV too near the valence band on average and up to 0.75."}, "notes": ["Charges from +3 to −2 were calculated, in a supercell of 80 atoms whose images lie 10.5 Å apart. There, at one mean-value k-point, away from Γ, VASP relaxed 33 defect structures with PBEsol, and then, with r²SCAN, the best at each charge that the defect held. A relaxation stops, often at its first step in the second functional, once it is predicted to gain under 4 meV more in the first or 8 meV in the second, and that gain is counted. One that runs out of steps may have up to 50 meV left. The size correction (after Kumagai and Oba) uses a static permittivity of 13 to 22 by axis.", "VASP then ran HSE06 on four of the defect's structures and on the perfect cell, with the atoms held. Those are the states that were stable in r²SCAN or might become so, and the hybrid hasn't tested any other charge. The valence-band top is the perfect cell's highest level, moved by r²SCAN's step from its k-point to the true top, and the gap of 3.1 eV is HSE06's by our DFT code. These values leave out spin–orbit coupling, which hardly changes the ground state's gap.", "Only the nearest neighbours are listed, so longer bonds may be left out.", "The remaining notes are on the crystal's structure and ground state.", "The gap of an oxide of Zn, Cd, In or tetravalent Sn in r²SCAN is often half the real one."], "caution": "Some of these results are doubtful; see the notes after them.", "structure": {"cell": {"a": 5.27, "c": 14.02}, "sites": [["Zn", "6a", 0, 0, 0], ["Sn", "6a", 0, 0, 0.2179], ["O", "18b", 0.0358, 0.3569, 0.2876]], "relaxed_in": "r²SCAN", "starting_structure": "a calculated one from the Materials Project"}, "values": {"host_band_gap_eV": 3.14, "stable_charges": [2, 1, 0, -1], "transition_levels": [{"charges": "+2/+1", "above_valence_band_eV": 0.54, "below_conduction_band_eV": 2.6}, {"charges": "+1/0", "above_valence_band_eV": 0.78, "below_conduction_band_eV": 2.36}, {"charges": "0/-1", "above_valence_band_eV": 1.59, "below_conduction_band_eV": 1.55}]}, "ground_state": {"method": "r²SCAN", "program": "our DFT code", "energy_above_hull_meV_per_atom": 32, "magnetic_order": "none"}, "notes_on_the_results": {"notes": ["As the Fermi level rises through the gap, the defect's charge goes from +2 to +1, then 0, then −1. (+2/+1) lies 0.54 eV above the valence-band top and 2.60 eV below the conduction-band bottom. (+1/0) lies 0.78 eV above the valence-band top and 2.36 eV below the conduction-band bottom. (0/−1) lies 1.59 eV above the valence-band top and 1.55 eV below the conduction-band bottom.", "Counting from the valence-band top, the study from r²SCAN's energies, in the same gap, has (+2/+1) at 1.25 eV; (+1/0) at 1.46 eV; (0/−1) at 2.10 eV.", "At a charge of +2, it has 6 O at 1.72 to 2.05 Å, where Sn had 6 O at 2.04 to 2.10 Å. At a charge of +1, with one unpaired electron and 80% of the atoms' spin on one Cr, it has 6 O at 1.73 to 2.05 Å, where Sn had 6 O at 2.04 to 2.10 Å. At a charge of 0, with two unpaired electrons and 93% of the atoms' spin on one Cr, it has 6 O at 1.88 to 2.03 Å, where Sn had 6 O at 2.04 to 2.10 Å. At a charge of −1, with three unpaired electrons and 97% of the atoms' spin on one Cr, it has 6 O at 2.00 to 2.04 Å, where Sn had 6 O at 2.04 to 2.10 Å.", "At a charge of +2, HSE06 leaves a force of 1.2 eV/Å, net of any in the perfect cell, on an atom, so that state might gain up to some tenths of an eV by relaxing.", "At a charge of 0 and −2 at least one starting structure didn't settle, or rearranged the whole cell, and is left out. Where Cr has a partly filled d or f shell, its levels are less sure, since its structures and spins are r²SCAN's, and a hybrid too can misplace such a shell.", "HSE06 often makes so wide a gap too narrow, by a few tenths of an eV or, in the widest, by over 2 eV, so levels may lie further from one edge or both than is given, and one just inside the true gap may be missed.", "The remaining notes are on the crystal's structure and ground state.", "Only estimates put some other structures of this formula higher, so one may still be lower. They rest partly on a stored DFT result in VASP's r²SCAN+rVV10, shifted by a fit to the scale of our DFT code's r²SCAN, and partly on a structure that a learned potential relaxed, and DFT didn't."]}, "run_times": {"this_property": ["Our DFT code, r²SCAN single point (10 atoms, 108 k-points): 4 s on 4 vCPUs (AMD EPYC).", "Our DFT code, HSE06 single point (10 atoms, 108 k-points): 14 s on 16 vCPUs (Intel Xeon).", "Our DFT code, r²SCAN single point with band energies (10 atoms, 196 k-points, bands at 4 k-points): 5 s on 4 vCPUs (AMD EPYC).", "Our DFT code, r²SCAN DFPT Γ-point phonons, permittivity and Born charges with their ground state (10 atoms, 5×5×5 k-mesh, further k-points of its own for the field's response): 28 s on 16 vCPUs (AMD EPYC).", "pydefect, finite-size charge corrections, 24 runs: 1 to 3 s each on 4 vCPUs, summing to 50 s.", "Its runs, timed or not, include those on the perfect crystal, and the semilocal search for the defect's structures."]}}